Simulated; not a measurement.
{"formula": "CdCr2SeS3", "space_group": "Imm2", "property": "relaxed structure and formation energy", "method": {"name": "r²SCAN", "program": "dft", "known_error": "On compounds other than oxides and halides in our tests, it missed measured formation enthalpies by 0.06 eV per atom and volumes by 1.6% on average. Its competing phases and elements may have used any of our builds. Put on one zero, their energies agreed within 0.13 meV per atom in nine of ten, but about one magnetic run in fifty ended in another state."}, "notes": ["A learned potential took the relaxation's first steps, and DFT finished it. No distortion of lower symmetry was looked for, except any that an order of spins or orbitals brings, so the crystal may be unstable against one.", "The hull is built from a list of measured and predicted phases of these elements, in the same method. Most of those were relaxed by a learned potential and then loosely by DFT, which in a few left the potential's cell as it was.", "In our tests the cohesive energies of 22 transition metals missed by 0.4 eV per atom on average, and a compound carries its elements' errors in proportion.", "A label such as Cd1 counts that element's sites, in the structure's order.", "Our list of phases has no other structure of this formula, so none was compared.", "The relaxed crystal is itself among the listed phases, one from the Materials Project.", "r²SCAN can choose the wrong magnetic order, or give one to a crystal that really has none."], "caution": "Some of these results are doubtful; see the notes after them.", "structure": {"cell": {"a": 7.343, "b": 7.386, "c": 10.411}, "sites": [["Cd", "2a", 0, 0, 0], ["Cd", "2b", 0, 0.5, 0.275], ["Cr", "4c", 0.2484, 0, 0.3991], ["Cr", "4d", 0, 0.2436, 0.645], ["Se", "4c", 0.2731, 0, 0.1565], ["S", "4c", 0.2217, 0, 0.6327], ["S", "4d", 0, 0.2173, 0.413], ["S", "4d", 0, 0.286, 0.877]], "relaxed_in": "r²SCAN", "before_relaxation": {"source": "a calculated one from the Materials Project", "space_group": "Imm2", "cell": {"a": 7.39, "b": 7.41, "c": 10.47}, "sites": [["Cd", "2a", 0, 0, 0], ["Cd", "2b", 0, 0.5, 0.2681], ["Cr", "4c", 0.2494, 0, 0.3943], ["Cr", "4d", 0, 0.2419, 0.6403], ["Se", "4c", 0.2769, 0, 0.1533], ["S", "4c", 0.22, 0, 0.626], ["S", "4d", 0, 0.2153, 0.4087], ["S", "4d", 0, 0.2862, 0.8718]]}}, "values": {"formation_energy_eV_per_atom": -0.963, "energy_above_hull_meV_per_atom": 8, "cohesive_energy_eV_per_atom": 3.74, "band_gap_eV": 1.19, "gap_is_direct": false, "least_direct_gap_eV": 1.25, "density_g_per_cm3": 4.61, "volume_Å3_per_atom": 20.17, "magnetic_order": "ferromagnetic", "kind_of_order_is_decided_in_this_method": true, "net_moment_μB_per_formula_unit": 6.0, "dimensions_of_bonding": 3, "is_polar": true, "nearest_neighbours_Å": {"Cr–S": 2.42, "Cd–S": 2.47, "Cr–Se": 2.52}, "neighbours": {"Cd1": "2 S at 2.47 Å and 2 Se at 2.58 Å [CdS₂Se₂ tetrahedron, angles 102 to 118°]", "Cd2": "4 S (2 at 2.52 and 2 at 2.53 Å) [CdS₄ tetrahedron]", "Cr1": "5 S (2 at 2.43 and 3 at 2.44 Å) and 1 Se at 2.53 Å [CrS₅Se octahedron, angles 81 to 99°]", "Cr2": "4 S (1 at 2.42, 2 at 2.43 and 1 at 2.44 Å) and 2 Se at 2.52 Å [CrS₄Se₂ octahedron, angles 82 to 98°]", "Se": "3 Cr (2 at 2.52 and 1 at 2.53 Å) and 1 Cd at 2.58 Å", "S1, S2 and S3": "3 Cr at 2.42 to 2.44 Å and 1 Cd at 2.47 to 2.53 Å"}, "shortest_distances_of_other_pairs_Å": {"Cr–Cr": 3.6}, "lowest_mixture_of_other_formulas": [{"formula": "CdCr2S4", "space_group": "Fd-3m", "share_of_atoms": 0.75, "formation_energy_eV_per_atom": -1.015, "structure_is_from": "the Materials Project"}, {"formula": "CdCr2Se4", "space_group": "Fd-3m", "share_of_atoms": 0.25, "formation_energy_eV_per_atom": -0.84, "structure_is_from": "the Materials Project"}], "energy_above_that_mixture_meV_per_atom": 8}, "notes_on_the_results": {"notes": ["Through its 2 Se and 2 S, Cd1 shares corners with 12 Cr. Through its 4 S, Cd2 shares corners with 12 Cr. Through its 1 Se and 5 S, Cr1 shares edges with 6 Cr, and corners with 6 Cd. Through its 2 Se and 4 S, Cr2 shares edges with 6 Cr, and corners with 6 Cd.", "The formation energy is relative to hcp Cd, antiferromagnetic bcc Cr, trigonal Se and orthorhombic S₈.", "The band gap runs from the top of the valence bands at Γ in the majority spin to the bottom of the conduction bands at Γ in the other. The least direct gap within one spin lies at Γ.", "Without a U, the gap in r²SCAN of a compound with moments on an open d shell can be several times too narrow."]}, "run_times": {"relaxation_and_ground_state": ["r²SCAN single point, 11 runs: from 8 s (14 atoms, 3×3×3 k-mesh, light settings) to 68 s (28 atoms, 24 k-points, spin-polarised, light settings) on 4 vCPUs (Intel Xeon), summing to 7.0 min.", "r²SCAN single point, 9 runs (spin-polarised): from 11 s (28 atoms, 24 k-points, light settings) to 45 s (28 atoms, 64 k-points) on 16 vCPUs, summing to 3.2 min.", "r²SCAN relaxation (14 atoms, 45 k-points, spin-polarised, 6 steps): 44 s on 4 vCPUs (Intel Xeon 6975P-C).", "r²SCAN relaxation (28 atoms, 18 k-points, spin-polarised, 5 steps): 35 s on 16 vCPUs (Intel Xeon).", "r²SCAN single point with band energies, 2 runs (14 atoms, 128 k-points, spin-polarised): 57 s (bands at 4 k-points) and 3.0 min (bands at 54 k-points) on 4 vCPUs (Intel Xeon 6975P-C).", "Together these used 1.8 vCPU-hours."]}}